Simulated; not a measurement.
{"material": "amorphous Hf₉₀Al₁₀ oxynitride with 45% N", "nominal_atomic_percent": {"Al": 3.86, "Hf": 34.72, "N": 27.64, "O": 33.78}, "how_its_cells_were_made": "The learned potential PET-MAD-S 1.6 cooled 6 melts of about 101 atoms (starting temperature 4300 to 4500 K) at 94 to 300 K/ps, with its pressure corrected to DFT's, to 45% of their starting temperature, and then to 300 K in a few ps. VASP, in r²SCAN+rVV10 without spin, then relaxed each glass's atoms and volume at 0 K. Springs kept the hot anions from pairing. So fast a quench leaves more disorder than a real glass has, and the composition may really crystallise or unmix.", "cell": "Number 5 of 6. One cell's values scatter about the glass's.", "atoms_in_the_cell": {"Al": 3, "Hf": 35, "N": 27, "O": 34}, "structure": {"method": "A learned potential's quench, last relaxed in r²SCAN+rVV10 by our DFT code.", "cubic_cell_side_angstrom": 10.819, "positions_angstrom": {"Al": [[9.98, 6.72, 2.63], [9.83, 2.81, 0.61], [1.04, 9.75, 6.46]], "Hf": [[7.84, 6.37, 4.96], [4.61, 5.78, 4.35], [1.16, 0.54, 9.28], [8.36, 3.36, 8.62], [0.92, 8.84, 1.3], [3.82, 2.33, 8.98], [0.79, 0.3, 3.85], [8.63, 9.57, 2.49], [9.1, 9.48, 7.24], [3.66, 8.22, 6.3], [3.61, 0.43, 5.92], [1.34, 7.49, 4.13], [7.52, 4.25, 2.17], [1.18, 4.22, 9.4], [8.79, 9.41, 10.24], [9.6, 6.29, 7.46], [1.01, 7.63, 8.98], [8.97, 6.12, 10.54], [5.47, 1.1, 3.12], [3.77, 6.28, 9.65], [2.45, 5.14, 6.71], [4.57, 3.79, 1.4], [2.05, 1.62, 1.26], [4.27, 10.03, 10.47], [8.4, 1.09, 4.86], [6.62, 1.41, 0.19], [6.31, 0.43, 7.7], [10.2, 4.27, 4.17], [6.38, 9.29, 4.97], [2.71, 3.07, 4.26], [0.54, 2.36, 6.55], [1.9, 5.69, 1.57], [5.74, 3.12, 5.94], [3.79, 9.27, 2.75], [5.96, 7.07, 1.04]], "N": [[8.35, 5.35, 8.7], [1.21, 3.96, 5.51], [2.18, 9.31, 5.1], [2.85, 6.63, 5.31], [3.96, 4.23, 5.56], [7.25, 5.39, 0.58], [3.36, 4.5, 8.6], [2.88, 0.84, 10.34], [5.49, 0.48, 9.56], [0.61, 5.69, 3.25], [9.7, 7.75, 9.28], [1.73, 2.34, 8.36], [4.94, 8.0, 10.37], [0.71, 5.67, 7.99], [10.45, 8.45, 3.21], [2.34, 7.64, 2.36], [4.86, 10.54, 1.51], [8.63, 5.65, 3.22], [7.65, 10.48, 6.11], [1.88, 6.3, 10.34], [4.61, 1.69, 7.2], [9.39, 5.32, 5.72], [4.64, 10.22, 4.31], [6.28, 2.5, 1.85], [7.19, 2.35, 7.34], [1.89, 1.32, 5.3], [1.88, 10.47, 2.23]], "O": [[4.28, 5.7, 0.71], [5.7, 4.94, 2.79], [9.62, 0.31, 3.41], [10.06, 9.83, 0.93], [3.01, 7.42, 8.01], [3.19, 4.73, 2.96], [3.67, 2.2, 2.39], [4.44, 1.93, 4.69], [5.42, 7.48, 5.47], [7.66, 9.9, 8.65], [1.64, 9.2, 10.21], [7.7, 8.23, 3.85], [10.6, 6.85, 0.98], [8.33, 7.74, 6.51], [1.05, 2.2, 3.01], [0.19, 8.31, 7.02], [10.45, 10.76, 6.05], [6.4, 5.04, 5.35], [7.96, 8.01, 0.82], [0.3, 1.7, 0.12], [10.28, 4.38, 10.68], [7.15, 10.71, 3.5], [8.33, 2.42, 10.46], [9.34, 3.21, 2.26], [7.73, 10.67, 0.8], [10.17, 10.43, 8.87], [10.18, 3.08, 8.1], [5.1, 3.02, 10.42], [5.08, 7.67, 2.78], [2.29, 3.7, 0.6], [9.8, 2.47, 5.19], [6.89, 2.31, 4.46], [2.16, 10.38, 7.64], [5.0, 9.77, 6.84]]}}, "density": {"method": "The volume that VASP's r²SCAN+rVV10 gave after the learned potential's quench.", "known_error": "It was 4% from the measured density (root mean square) in 45 oxide glasses and dense films.", "g_per_cm3": 9.51}, "thermal_conductivity": {"method": "Calculated by the harmonic theory of Allen and Feldman, in r²SCAN+rVV10 without spin, by our plane-wave PAW DFT code. That relaxed the cell's atoms again at its volume, to 0.003 eV/Å, and found its force constants by perturbation theory, at 500 eV and Γ. They were interpolated to 4×4×4 wavevectors, with the long-ranged forces of the Born charges. A mode's diffusivity sums its couplings to the others by the heat flux, and we gave that sum's delta function a Gaussian's standard deviation of 1.2 meV, which is four spacings of the lower half of the modes. The modes have Bose–Einstein statistics, and the structure is frozen at every temperature. Anharmonicity, the long free paths of sound waves, any electrons' heat and a film's interfaces are left out.", "known_error": "It usually reads low, and it failed its check on films. For about 55 bulk oxide glasses at room temperature, it gave a median 0.8 of the measured value, and 0.65 to 1.1 for eight in ten. About a quarter of those were measured as diffusivities, which we multiplied by our own heat capacities. For 19 oxide and nitride films the median was 0.8 too, but that range was 0.5 to 1.6, and it predicted the changes between one laboratory's films no better than assuming none. In–Zn and In–Ga–Zn oxides read 0.45 to 0.75, and no oxide of Hf or Zr could be checked. Other temperatures are nearly unchecked, and the cold values can be much lower still, as Si₃N₄'s was at 100 K.", "at_300_k_w_per_m_k": 0.801, "along_x_y_and_z_at_300_k_w_per_m_k": [0.776, 0.789, 0.838], "by_temperature_w_per_m_k": {"100 K": 0.417, "150 K": 0.552, "200 K": 0.659, "250 K": 0.74, "300 K": 0.801, "400 K": 0.879, "500 K": 0.924, "600 K": 0.951}}, "dielectric_response": {"method": "Perturbation theory in r²SCAN+rVV10 by our DFT code, on a shifted 2×2×2 mesh, with the ions' part from the harmonic modes at Γ. One soft mode can dominate that part in a cell.", "known_error": "These weren't themselves checked against measurements. In 356 oxide cells both constants were a median 2% above those of a method in VASP, whose static constant erred by about 25% against measured oxides. That one was 1.6 to 1.8 times too high for five of nine films with much La or Zr, and only 0.4 to 0.6 of the four highest measured constants, those of Nb₂O₅, SrTa₂O₆, LaLuO₃ and a bismuth borate.", "electronic_dielectric_constant": 5.59, "static_dielectric_constant": 23.5, "mean_born_charges_e": {"Al": 2.73, "Hf": 4.85, "N": -3.26, "O": -2.65}}, "notes_on_the_results": {"remarks": ["1 of the 6 melts showed Bragg peaks at first, and ended amorphous only when cooled again, faster."]}, "run_times": ["r²SCAN+rVV10 relaxation, perturbation theory with a field and Allen–Feldman sums in our DFT code (99 atoms): 953 s on 16 vCPUs (AMD EPYC)."]}